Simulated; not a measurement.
{"formula": "Bi2O3", "space_group": "P-42_1c", "property": "quasiparticle band gap", "method": {"name": "G₀W₀ from r²SCAN, without phonons or spin–orbit coupling, but for the values that name the coupling", "program": "dft", "known_error": "In our tests on nine simple compounds of Tl, Pb or Bi, G₀W₀ from r²SCAN was 0.3 eV too wide on average with spin–orbit coupling."}, "notes": ["For the gap with spin–orbit coupling, each band edge is moved as the coupling moves it in r²SCAN.", "The DFT code gives the quasiparticle levels, and our own scripts extrapolate them in plane waves and k-points and interpolate them onto a denser mesh of k-points.", "Coordinates of k are in the reciprocal axes of the conventional cell.", "The remaining notes are on the crystal's structure and ground state.", "A real form can lie above another if it is made at high pressure or temperature. DFT can also misrank two forms, as r²SCAN puts rutile above anatase, and hcp Co above bcc."], "caution": "Some of these results are doubtful; see the notes after them.", "structure": {"cell": {"a": 7.851, "c": 5.637}, "sites": [["Bi", "8e", 0.0271, 0.2586, 0.243], ["O", "4d", 0, 0.5, 0.4018], ["O", "8e", 0.1794, 0.2111, 0.5467]], "relaxed_in": "r²SCAN", "starting_structure": "a measured one from the Crystallography Open Database"}, "values": {"band_gap_eV": 2.93, "gap_type": "direct, or nearly so", "valence_top_at": "Γ", "conduction_bottom_at": "Γ", "least_direct_gap_eV": 2.93, "numerical_error_eV": 0.09, "quasiparticle_weight_at_valence_top": 0.76, "quasiparticle_weight_at_conduction_bottom": 0.82, "gap_between_the_same_states_in_r²SCAN_eV": 2.1, "gap_between_the_same_states_with_bare_exchange_eV": 9.0, "band_gap_with_spin_orbit_eV": 2.77, "gap_type_with_spin_orbit": "direct", "least_direct_gap_with_spin_orbit_eV": 2.77}, "measured": ["Measured: band gap 2.58 eV (β, tetragonal).", "Measured: band gap 2.58 eV (β, indirect)."], "ground_state": {"method": "r²SCAN", "program": "dft", "energy_above_hull_meV_per_atom": 8, "band_gap_eV": 2.1, "band_gap_with_spin_orbit_eV": 1.93, "magnetic_order": "none"}, "notes_on_the_results": {"notes": ["Other k-points, in another valley or along a flat band, lie so near an edge in energy that whether the gap is direct is too close to tell. Taken at face value, the valence band is 0.03 eV lower at a point near k = (0.33, 0, 0.12) than at Γ.", "On 27 k-points, with the screening and the empty bands cut off at 100 eV, G₀W₀'s gap is an unconverged 2.48 eV. Extrapolating the mesh, from 12 and 27 points, changes that by 0.00 eV. Extrapolating the basis, by runs with harder PAW files and cutoffs of up to 260 eV on a coarser mesh, and by a remainder that is fitted to higher cutoffs in small cells, changes it by +0.46 eV. The numerical error is about ±0.09 eV, mostly from the basis.", "The remaining notes are on the crystal's structure and ground state.", "The crystal lies 8 meV per atom above another structure of this formula, a measured one (COD 1526458) in space group P2_1/c."]}, "run_times": {"this_property": ["G₀W₀@r²SCAN quasiparticle energies with their ground state, 4 runs (20 atoms): from 15 s (2 k-points, 885 bands, 100 eV screening cutoff) to 91 s (12 k-points, 885 bands, 100 eV screening cutoff) on 4 vCPUs (AMD EPYC), summing to 3.8 min.", "G₀W₀@r²SCAN quasiparticle energies with their ground state, 2 runs (20 atoms): 41 s (3×3×3 k-mesh, 885 bands, 100 eV screening cutoff) and 73 s (2 k-points, 3,436 bands, 260 eV screening cutoff) on 16 vCPUs (AMD EPYC).", "r²SCAN single point with band energies, 2 runs (20 atoms, 24 k-points): 13 s (bands at 2 k-points) and 16 s (bands at 7 k-points) on 4 vCPUs (AMD EPYC).", "r²SCAN+SOC single point with band energies (20 atoms, 24 k-points, with a search for the band edges over many further k-points): 35 s on 16 vCPUs (AMD EPYC).", "Together these used 57 vCPU-minutes."]}}